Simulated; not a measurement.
{"formula": "Sr4Al6O12(SO4)", "space_group": "I-43m", "property": "large polarons", "method": {"name": "r²SCAN, by Fröhlich's model and Feynman's solution of it, from the band masses, the Born charges and the vibrations at Γ", "program": "dft", "known_error": "In our tests on six simple semiconductors and halides, the electrons' coupling lay within 20% of the value that follows from measurements in five (listed by Devreese, arXiv:cond-mat/0004497) and was half of it in CuCl (whose measured phonon we took from memory), and holes, edges of d or f bands and compounds of Pb, Bi or Po weren't tested."}, "notes": ["Masses are in electron masses, at the polar phonons' energy from each band edge, and α is the Fröhlich coupling. The model leaves out short-range forces, which can trap a carrier whatever its α.", "The remaining notes are on the crystal's structure and ground state.", "The gap in r²SCAN is typically 20 to 30% too narrow, by our tests."], "caution": "Some of these results are doubtful; see the notes after them.", "structure": {"cell": {"a": 9.494}, "sites": [["Sr", "8c", 0.2374, 0.2374, 0.2374], ["Al", "12d", 0.25, 0.5, 0], ["S", "2a", 0, 0, 0], ["O", "8c", 0.0899, 0.0899, 0.0899], ["O", "24g", 0.1588, 0.1588, 0.4902]], "relaxed_in": "r²SCAN", "starting_structure": "a calculated one from the Open Quantum Materials Database"}, "values": {"electron_frohlich_coupling": null, "electron_polaron_binding_meV": null, "electron_polaron_mass_m_e": null, "hole_frohlich_coupling": null, "hole_polaron_binding_meV": null, "hole_polaron_mass_m_e": null, "mean_longitudinal_polar_phonon_meV": null}, "ground_state": {"method": "r²SCAN", "program": "dft", "energy_above_hull_meV_per_atom": 9, "magnetic_order": "none"}, "notes_on_the_results": {"notes": ["A vibration at Γ is imaginary, at 53i cm⁻¹, so the crystal would distort. That vibration's kinetic energy is 97% O.", "ε∞ is 2.45. What follows is for the undistorted crystal, and leaves out any vibration that stays imaginary with the long wave's own field. By the others, 1/ε∞ − 1/ε₀, as a mean over directions, is 0.261. The longitudinal polar modes that screen most lie between 25 and 143 meV. One mean stands for them only roughly. Of all this, only ε∞ counts as a value.", "Electrons, at Γ: the conductivity mass is 0.50, and α uses ⟨√m⟩² = 0.50. Summed over the polar modes, α is 3.18, and with a mean phonon of 52 meV the length √(ħ/2mω) is 12.0 Å. The polaron is bound by 174 meV, and its mass is 0.99. None of these numbers for the electrons counts as a value, since the crystal would distort.", "Holes, at Γ: the conductivity mass is 2.0, and α uses ⟨√m⟩² = 2.0. Summed over the polar modes, α is 6.26, and with a mean phonon of 52 meV the length √(ħ/2mω) is 6.1 Å. The polaron is bound by 368 meV, and its mass is 16. The polaron's binding and mass are unsure, since so strongly coupled a carrier may well trap itself and hop, which a large polaron's model doesn't describe. None of these numbers for the holes counts as a value, since the crystal would distort.", "The remaining notes are on the crystal's structure and ground state.", "The crystal lies 9 meV per atom above another structure of this formula, in space group Aem2."]}, "run_times": {"this_property": ["r²SCAN DFPT Γ-point phonons, permittivity and Born charges with their ground state (27 atoms, 3×3×3 k-mesh, further k-points of its own for the field's response): 63 s on 16 vCPUs (AMD EPYC).", "r²SCAN single point with band energies (27 atoms, 3×3×3 k-mesh, bands at 49 k-points): 18 s on 16 vCPUs (AMD EPYC).", "Together these used 22 vCPU-minutes."]}}